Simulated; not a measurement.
{"formula": "Na3NpSb3Se8", "space_group": "R-3m", "property": "electric field gradients and quadrupole couplings", "method": {"name": "r²SCAN+rVV10", "program": "dft", "known_error": "In our tests on 74 crystals, none a known magnet or with a U, 83 quadrupole couplings lay typically 10% from the measured ones, but small ones can be far off, and in four salts with nearly degenerate d orbitals Fe's Mössbauer splittings were mostly 1.6 to 3 times too large."}, "notes": ["The gradients are for atoms at rest. Vzz is the tensor's principal value of largest size. A coupling is the size of eQVzz/h, for the isotope's tabulated quadrupole moment Q (Stone, IAEA, INDC(NDS)-0833, 2021). A site's number counts its element's sites in the structure's order.", "Spin–orbit coupling is left out, which can move the gradients at and beside Np and Sb. In our tests it moved some heavy elements' by next to nothing, and Bi's in Bi₂Se₃ by over half.", "The gradients are those of the magnetic state, whose order, uneven filling of the orbitals or slight distortion can give a site a gradient or an asymmetry that the structure's symmetry forbids. Where it makes a site's atoms differ, the largest is given. An NQR line leaves out the hyperfine field of that order, which would split it.", "The remaining notes are on the crystal's structure and ground state.", "A partly filled 5f shell has several states in r²SCAN, and a calculation can end in one that is up to 0.1 eV per atom above the lowest, with another gap and another ranking of the magnetic orders.", "The ground state's moments on neptunium are the spins alone, without the orbital moments that spin–orbit coupling brings. The real moments on neptunium, and their order, may be quite different, or they may vanish.", "r²SCAN puts the filled 5f levels of neptunium too high and the empty ones too low, so the real gap may be much wider than r²SCAN's.", "The ground state leaves out spin–orbit coupling, which may narrow its gap.", "r²SCAN+rVV10 can choose the wrong magnetic order, or give one to a crystal that really has none."], "structure": {"cell": {"a": 8.235, "c": 20.756}, "sites": [["Na", "9d", 0.5, 0, 0.5], ["Np", "3a", 0, 0, 0], ["Sb", "9e", 0.5, 0, 0], ["Se", "6c", 0, 0, 0.2542], ["Se", "18h", 0.1643, 0.8357, 0.0765]], "relaxed_in": "r²SCAN+rVV10", "starting_structure": "a calculated one from the Alexandria database"}, "values": {"sites": {"Na": {"Vzz_1e21_V_per_m2": -0.15, "asymmetry": 0.19, "isotope": "23Na", "quadrupole_coupling_size_MHz": 0.376, "highest_NQR_line_MHz": 0.189}, "Np": {"Vzz_1e21_V_per_m2": null}, "Sb": {"Vzz_1e21_V_per_m2": -2.52, "asymmetry": 0.54, "Vzz_axis": "at 48° to its shortest bond (to Se)", "isotope": "121Sb", "quadrupole_coupling_size_MHz": 33.0, "highest_NQR_line_MHz": 9.42}, "Se1": {"Vzz_1e21_V_per_m2": -0.77, "asymmetry": 0.01}, "Se2": {"Vzz_1e21_V_per_m2": -16.7, "asymmetry": 0.01}}}, "ground_state": {"method": "r²SCAN+rVV10", "program": "dft", "energy_above_hull_meV_per_atom": 36, "magnetic_order": "antiferromagnetic"}, "notes_on_the_results": {"notes": ["In 10²¹ V/m², Vzz comes out as +10.1 (asymmetry 0.01) at Np. That isn't given as a value, since the f shell may be partly filled, and this calculation can't be relied on for which of its orbitals are filled.", "By Löwdin's projections, Sb's p orbital along the axis of Vzz holds 0.79 electrons, and the two across it 0.77 each on average. These counts move charge from anions to cations, so they compare only between sites with like neighbours, and to about 0.03 electron. In our tests an imbalance of under 0.2 electron followed the gradient poorly."]}, "run_times": {"this_property": ["r²SCAN+rVV10 single point with electric field gradients (30 atoms, 64 k-points, spin-polarised): 5.9 min on 16 vCPUs (Intel Xeon).", "r²SCAN+rVV10 single point (30 atoms, 64 k-points, spin-polarised): 5.5 min on 16 vCPUs (Intel Xeon).", "Together these used 3.0 vCPU-hours."]}}